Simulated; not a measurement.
{"formula": "SrCa3O4", "space_group": "Pm-3m", "property": "Seebeck coefficient against doping and temperature", "of": {"carriers": "electrons"}, "method": {"name": "Boltzmann equation at a constant relaxation time, on HSE06's bands with spin–orbit coupling, as our own script fitted them to its levels and r²SCAN's", "program": "The DFT code and BoltzTraP2 26.3.1", "known_error": "In our only tests with gaps over 1 eV in r²SCAN, on three oxides and TiCoSb, whose gaps reach 2.2 eV, it fell short of all 14 measured coefficients, typically by a third."}, "notes": ["BoltzTraP2 interpolated the bands from 115 k-points that symmetry leaves distinct, and misses further points near the edges by about 1 meV.", "Each mass is that of one parabolic band with as many electrons and the same conductivity or Seebeck coefficient.", "While one sign of carrier conducts, the coefficient depends on how the relaxation time changes with energy, and not on its length. The second set of values has scattering in proportion to the density of states, which in doped crystals missed measurements by more, nearly always falling short, and sometimes had the wrong sign.", "The highest power factor is sought among the dopings of 10¹⁷ to 10²¹ per cm³ that give the coefficient the carriers' own sign, and leave the Fermi level within 0.5 eV of the gap.", "Doping only moves the Fermi level in the static crystal's bands, which is crude at 10²¹ per cm³. Phonon drag and polarons are left out, and whether the crystal can be so doped or so heated isn't calculated.", "The remaining notes are on the crystal's structure and ground state.", "The gap in r²SCAN is typically 20 to 30% too narrow, by our tests."], "values": {"net_doping_per_cm3": [1e+18, 1e+19, 1e+20, 1e+21], "seebeck_coefficient_microvolt_per_K": {"300 K": [-526, -329, -149, -38], "600 K": [-616, -418, -226, -74], "900 K": [-668, -470, -275, -106]}, "seebeck_coefficient_with_scattering_by_density_of_states_microvolt_per_K": {"300 K": [-475, -281, -113, -24], "600 K": [-569, -372, -185, -49], "900 K": [-622, -424, -231, -73]}, "conductivity_over_relaxation_time_1e18_per_ohm_m_s": {"300 K": [0.05, 0.5, 5.0, 49], "600 K": [0.05, 0.5, 5.0, 49], "900 K": [0.05, 0.5, 5.0, 49]}, "fermi_level_above_the_conduction_band_bottom_eV": {"300 K": [-0.09, -0.03, 0.05, 0.28], "600 K": [-0.24, -0.12, 0.02, 0.27], "900 K": [-0.41, -0.23, -0.04, 0.26]}, "conductivity_mass_in_electron_masses": {"300 K": [0.56, 0.56, 0.56, 0.57], "600 K": [0.56, 0.56, 0.56, 0.57], "900 K": [0.56, 0.56, 0.56, 0.58]}, "seebeck_mass_in_electron_masses": {"300 K": [1.3, 1.3, 1.3, 1.3], "600 K": [1.3, 1.3, 1.3, 1.3], "900 K": [1.3, 1.3, 1.3, 1.3]}, "highest_power_factor_over_relaxation_time_1e10_W_per_m_K2_s": {"300 K": 11, "600 K": 31, "900 K": 56}, "doping_at_that_power_factor_per_cm3": {"300 K": 1e+20, "600 K": 3e+20, "900 K": 6e+20}, "seebeck_coefficient_at_that_power_factor_microvolt_per_K": {"300 K": -128, "600 K": -137, "900 K": -134}, "gap_of_these_bands_eV": 4.98}, "structure": {"cell": {"a": 4.901}, "sites": [["Sr", "1a", 0, 0, 0], ["Ca", "3c", 0, 0.5, 0.5], ["O", "1b", 0.5, 0.5, 0.5], ["O", "3d", 0.5, 0, 0]], "relaxed_in": "r²SCAN", "starting_structure": "a calculated one from the Materials Project"}, "ground_state": {"method": "r²SCAN", "program": "dft", "energy_above_hull_meV_per_atom": 45, "magnetic_order": "none"}, "notes_on_the_results": {"notes": ["The bands are r²SCAN's, corrected by a fit to HSE06's own levels at 51 k-points. Near the edges the fit misses a point that is left out of it by about 2 meV, on average.", "The bands have a gap of 4.98 eV, against a gap of 3.86 eV in r²SCAN with spin–orbit coupling.", "Within 0.3 eV of their bottom, the conduction bands have minima at Γ (one valley, shared by 3 bands)."]}, "run_times": {"this_property": ["r²SCAN+SOC single point with band energies, 4 runs (8 atoms, 5×5×5 k-mesh): from 8 s (bands at 8 k-points) to 15 s (bands at 28 k-points) on 4 vCPUs (AMD EPYC), summing to 42 s.", "r²SCAN+SOC single point with band energies (8 atoms, 5×5×5 k-mesh, bands at 88 k-points): 12 s on 16 vCPUs (AMD EPYC).", "Gaussian-process model of a hybrid's correction to the bands, 3 runs: 2 s each on 4 vCPUs (AMD EPYC), summing to 6 s.", "HSE06+SOC single point with band energies, 2 runs (8 atoms, 54 k-points, light settings): 32 s (bands at 19 k-points) and 39 s (bands at 24 k-points) on 16 vCPUs (AMD EPYC).", "BoltzTraP2, band interpolation and Boltzmann transport (8 atoms, 13 bands, 115 irreducible k-points): 5 s on 4 vCPUs (AMD EPYC).", "BoltzTraP2, band interpolation and search for valleys (8 atoms, 13 bands, 115 irreducible k-points): 3 s on 4 vCPUs (AMD EPYC).", "Together these used 26 vCPU-minutes."]}}